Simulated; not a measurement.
{"formula": "Ca11Al14O32", "space_group": "C2", "property": "Seebeck coefficient against doping and temperature", "of": {"carriers": "electrons"}, "method": {"name": "Boltzmann equation at a constant relaxation time, on r²SCAN's bands with spin–orbit coupling", "program": "The DFT code and BoltzTraP2 26.3.1", "known_error": "In our only tests with gaps over 1 eV in r²SCAN, on three oxides and TiCoSb, whose gaps reach 2.2 eV, it fell short of all 14 measured coefficients, typically by a third. Our checks add no k-points between the lines that a note describes, so a value can occasionally be off by several times what they show, above all where many bands cross near an edge, as in a supercell."}, "notes": ["Each mass is that of one parabolic band with as many electrons and the same conductivity or Seebeck coefficient.", "The values without an axis are for grains of all orientations side by side. In so low a symmetry the axes are the conductivity's principal ones, which are found anew at each doping and temperature.", "While one sign of carrier conducts, the coefficient depends on how the relaxation time changes with energy, and not on its length. The second set of values has scattering in proportion to the density of states, which in doped crystals missed measurements by more, nearly always falling short, and sometimes had the wrong sign.", "The highest power factor is sought among the dopings of 10¹⁷ to 10²¹ per cm³ that give the coefficient the carriers' own sign, and leave the Fermi level within 0.5 eV of the gap.", "Doping only moves the Fermi level in the static crystal's bands, which is crude at 10²¹ per cm³. Phonon drag and polarons are left out, and whether the crystal can be so doped or so heated isn't calculated.", "The remaining notes are on the crystal's structure and ground state.", "The gap in r²SCAN is typically 20 to 30% too narrow, by our tests."], "caution": "Some of these results are doubtful; see the notes after them.", "values": {"net_doping_per_cm3": [1e+18, 1e+19, 1e+20, 1e+21], "seebeck_coefficient_microvolt_per_K": {"300 K": [-416, -224, -75, null], "600 K": [-506, -310, -133, null], "900 K": [-559, -362, -176, null]}, "seebeck_coefficient_with_scattering_by_density_of_states_microvolt_per_K": {"300 K": [-370, -182, -49, null], "600 K": [-458, -263, -95, null], "900 K": [-509, -312, -131, null]}, "seebeck_coefficient_by_axis_microvolt_per_K": {"best conducting": {"300 K": [-416, -224, -75, null], "600 K": [-507, -311, -134, null], "900 K": [-560, -363, -177, null]}, "second": {"300 K": [-416, -224, -75, null], "600 K": [-506, -310, -133, null], "900 K": [-559, -362, -176, null]}, "third": {"300 K": [-416, -224, -74, null], "600 K": [-506, -310, -133, null], "900 K": [-558, -361, -174, null]}}, "conductivity_over_relaxation_time_1e18_per_ohm_m_s": {"300 K": [0.05, 0.5, 4.8, null], "600 K": [0.049, 0.49, 4.7, null], "900 K": [0.047, 0.47, 4.6, null]}, "conductivity_over_relaxation_time_by_axis_1e18_per_ohm_m_s": {"best conducting": {"300 K": [0.052, 0.51, 5.0, null], "600 K": [0.05, 0.5, 4.9, null], "900 K": [0.049, 0.48, 4.7, null]}, "second": {"300 K": [0.05, 0.5, 4.8, null], "600 K": [0.049, 0.48, 4.7, null], "900 K": [0.047, 0.47, 4.5, null]}, "third": {"300 K": [0.05, 0.49, 4.7, null], "600 K": [0.048, 0.48, 4.6, null], "900 K": [0.046, 0.46, 4.5, null]}}, "fermi_level_above_the_conduction_band_bottom_eV": {"300 K": [-0.06, 0.01, 0.14, null], "600 K": [-0.17, -0.05, 0.12, null], "900 K": [-0.31, -0.13, 0.09, null]}, "conductivity_mass_in_electron_masses": {"300 K": [0.56, 0.56, 0.58, null], "600 K": [0.58, 0.58, 0.6, null], "900 K": [0.6, 0.6, 0.62, null]}, "seebeck_mass_in_electron_masses": {"300 K": [0.55, 0.55, 0.56, null], "600 K": [0.55, 0.55, 0.56, null], "900 K": [0.55, 0.55, 0.56, null]}, "highest_power_factor_over_relaxation_time_1e10_W_per_m_K2_s": {"300 K": 3.1, "600 K": 8.4, "900 K": 15}, "doping_at_that_power_factor_per_cm3": {"300 K": 3e+19, "600 K": 1e+20, "900 K": 2e+20}, "seebeck_coefficient_at_that_power_factor_microvolt_per_K": {"300 K": -134, "600 K": -136, "900 K": -143}, "gap_of_these_bands_eV": 3.83}, "structure": {"cell": {"a": 16.972, "b": 11.986, "c": 11.945, "beta": 134.74}, "sites": [["Ca", "2a", 0, 0, 0], ["Ca", "2a", 0, 0.4742, 0], ["Ca", "2b", 0, 0.7275, 0.5], ["Ca", "4c", 0.1124, 0.8637, 0.8609], ["Ca", "4c", 0.1338, 0.3558, 0.3882], ["Ca", "4c", 0.2477, 0.1111, 0.6321], ["Ca", "4c", 0.2499, 0.6098, 0.8871], ["Al", "2a", 0, 0.7359, 0], ["Al", "2b", 0, 0.9886, 0.5], ["Al", "4c", 0.017, 0.5936, 0.2498], ["Al", "4c", 0.0176, 0.1269, 0.2868], ["Al", "4c", 0.1255, 0.3592, 0.8735], ["Al", "4c", 0.2263, 0.8772, 0.2124], ["Al", "4c", 0.2325, 0.8434, 0.7496], ["Al", "4c", 0.2492, 0.6098, 0.6251], ["O", "4c", 0.0325, 0.2602, 0.7382], ["O", "4c", 0.0434, 0.4652, 0.8492], ["O", "4c", 0.0556, 0.6449, 0.1548], ["O", "4c", 0.0622, 0.0582, 0.4525], ["O", "4c", 0.0644, 0.6787, 0.748], ["O", "4c", 0.0683, 0.0458, 0.8844], ["O", "4c", 0.0948, 0.8274, 0.034], ["O", "4c", 0.1008, 0.8968, 0.6555], ["O", "4c", 0.1475, 0.5534, 0.436], ["O", "4c", 0.1497, 0.1633, 0.3613], ["O", "4c", 0.1805, 0.4235, 0.2456], ["O", "4c", 0.1918, 0.0145, 0.2232], ["O", "4c", 0.1926, 0.7106, 0.6571], ["O", "4c", 0.2148, 0.4128, 0.8607], ["O", "4c", 0.2174, 0.3052, 0.0659], ["O", "4c", 0.2189, 0.2957, 0.6302]], "relaxed_in": "r²SCAN", "starting_structure": "a calculated one from the Materials Project"}, "ground_state": {"method": "r²SCAN", "program": "dft", "energy_above_hull_meV_per_atom": 14, "magnetic_order": "none"}, "notes_on_the_results": {"notes": ["The bands have a gap of 3.83 eV, against a gap of 3.83 eV without spin–orbit coupling.", "Within 0.3 eV of their bottom, the conduction bands have minima at Γ (one valley).", "The sums count the calculated bands' states within 1.2 eV of the band edges, with BoltzTraP2's limit on the Fermi function's argument (fd._FD_XMAX) set to 60. For the second set, our script finds the mean squared velocity at each energy in bins of 0.005 meV, on up to eight randomly shifted k-meshes.", "BoltzTraP2 interpolated the bands from 946 k-points that symmetry leaves distinct, and misses further points near the edges by about 1 meV. The crystal's lattice planes lie up to 8.5 Å apart, so each k-point near a band edge was put on a line of 16 across the zone, at right angles to those planes. As a check, the sums were repeated with lines of half as many, with other random shifts. That changes the given tables of Seebeck coefficients and conductivities by 1% or less, with a coefficient's size taken as at least 86 μV/K and at most 500.", "A null Seebeck coefficient at one doping is where the Fermi level would lie over 0.5 eV beyond the gap, which wasn't calculated."]}, "run_times": {"this_property": ["r²SCAN+SOC single point with band energies, 3 runs (57 atoms, 16 k-points): from 45 s (bands at 5 k-points) to 9.7 min (bands at 68 k-points) on 16 vCPUs, summing to 12 min.", "r²SCAN+SOC single point with band energies, 8 runs (57 atoms, 16 k-points): from 7.7 min to 19 min (both of those: bands at 111 k-points) on 16 vCPUs (Intel Xeon), summing to 1.8 h.", "BoltzTraP2, band interpolation and Boltzmann transport, 2 runs (57 atoms, 62 bands): 37 s (466 irreducible k-points) and 44 s (946 irreducible k-points) on 4 vCPUs (AMD EPYC).", "BoltzTraP2, band interpolation and search for valleys (57 atoms, 62 bands, 66 irreducible k-points): 2 s on 4 vCPUs (Intel Xeon).", "Together these used 32 vCPU-hours."]}}